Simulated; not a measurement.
{"formula": "Li2Ca", "space_group": "P6_3/mmc", "property": "Bader charges", "method": {"name": "r²SCAN, with Bader's analysis of the density", "program": "our DFT code", "known_error": "In our tests on over 100 crystals, our DFT code's and VASP's mean charges of an element differed by 0.01 e in the median, and by about 0.3 e at most, in perchlorates, where our DFT code's match a calculation with all the electrons."}, "notes": ["A Bader charge is not an oxidation state: in a salt it's usually smaller, and in an alloy it also counts how the atoms share the space.", "Our own script averages the atoms' charges, and gives any maximum of the density on a bond between two like atoms of a non-metal or metalloid to those atoms.", "Electrons between the atoms, as in an electride, count as an atom's unless the density has a maximum there."], "caution": "Some of these results are doubtful; see the notes after them.", "structure": {"cell": {"a": 6.232, "c": 10.138}, "sites": [["Li", "2a", 0, 0, 0], ["Li", "6h", 0.1678, 0.3356, 0.25], ["Ca", "4f", "1/3", "2/3", 0.5625]], "relaxed_in": "r²SCAN", "starting_structure": "a calculated one from the Materials Project"}, "values": {"mean_charges_e": {"Li": null, "Ca": -0.6}, "mean_basin_volumes_Å3": {"Li": 4.9, "Ca": 55.2}, "electrons_outside_the_atoms_per_formula_unit": null}, "ground_state": {"method": "r²SCAN", "program": "our DFT code", "energy_above_hull_meV_per_atom": 0, "magnetic_order": "none"}, "notes_on_the_results": {"notes": ["The density has maxima away from the nuclei, whose 1.06 electrons per formula unit belong to no atom.", "Some are so faint that a small change of the density could remove them. Li has +0.83 e with them and about +0.55 without, so its charge is not settled.", "The basins leave out 24% of the cell, where the density is under 0.001 electrons per bohr³ or belongs to no atom."]}, "run_times": {"this_property": ["Our DFT code, r²SCAN single point with Bader charges (12 atoms, 320 k-points): 30 s on 4 vCPUs (AMD EPYC)."]}}